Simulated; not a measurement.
{"formula": "Sr4Al6PoO12", "space_group": "I-43m", "property": "orbital make-up of the electronic states", "method": {"name": "r²SCAN, with Löwdin's projections of the states", "program": "our DFT code", "known_error": "In our tests on 61 crystals, our DFT code and VASP agreed within 0.05 eV on a centre and 1 point on a share nine times in ten, but another choice of orbitals often changes a share by 10 to 60% of itself, and typically moves a centre by 0.1 eV, or by 0.3 for an early metal's d and 0.7 for a metal's p."}, "notes": ["Our DFT code projects the states on free atoms' orbitals, made orthogonal by Löwdin's method, and our own script averages over energy, so counts and shares are approximate.", "A shell's centre is the mean energy of the middle 80% of its filled states, over all its element's atoms, and its marks are the means around their 10% and 90% points. Its count includes its share of the bonds, so a formally empty shell has one too.", "What a shell has below the lowest energy that is counted, as in the 2s bands of N, O and F, is left out, so its count can be short.", "Energies are from the valence-band top, and states are counted down to −12 eV. A shell may have gaps between its marks, so its centre is a mean and needn't be a level. Weight in a distant band can pull a mark far out, and the centre too.", "The shares of the highest filled and the lowest empty state are means over any states that are degenerate with them. Those within 0.3 eV can differ, since a flatter band nearby can outweigh that state.", "The empty d shell of Sr is projected on for the shares, and not for the counts.", "The d shell of Sr is wide enough to take in part of the neighbours' states, so its weight in the filled states can be too high.", "These states are calculated without spin–orbit coupling, which would split Po 6p.", "The remaining notes are on the crystal's structure and ground state.", "Nearly all the compounds of Po from which the hull is built are copies of like elements' compounds, so a missing competing phase is likelier than usual.", "Without spin–orbit coupling, the gap in r²SCAN of a compound of Pb, Bi or Po can be far wider than the real one, as it is in PbTe and Bi₂Te₃.", "With spin–orbit coupling a gap in r²SCAN is usually too narrow, so it needn't be nearer the real one than the gap without."], "caution": "Some of these results are doubtful; see the notes after them.", "values": {"filled_shells": {"Al 3p": {"electrons_per_atom": 0.7, "centre_eV": -4.27, "lower_mark_eV": -5.5, "upper_mark_eV": -2.8}, "Po 6p": {"electrons_per_atom": 5.3, "centre_eV": -0.12, "lower_mark_eV": -0.2, "upper_mark_eV": 0.0}, "O 2p": {"electrons_per_atom": 5.3, "centre_eV": -3.36, "lower_mark_eV": -5.7, "upper_mark_eV": -2.1}}, "shares_within_0.3_eV_of_the_valence_band_top_percent": {"Po 6p": 79, "Sr 4d": 12, "O 2p": 3, "Al 3p": 1, "the rest": 6}, "shares_within_0.3_eV_of_the_conduction_band_bottom_percent": {"Sr 4d": 6, "Po 6p": 2, "Al 3p": 1, "O 2p": 1, "the rest": 90}, "shares_of_the_highest_filled_state_percent": {"Po 6p": 86, "Sr 4d": 8, "O 2p": 2, "Al 3p": 1, "the rest": 3}, "shares_of_the_lowest_empty_state_percent": {"Sr 4d": 5, "the rest": 95}}, "structure": {"cell": {"a": 9.418}, "sites": [["Sr", "8c", 0.2143, 0.2143, 0.2143], ["Al", "12d", 0.25, 0.5, 0], ["Po", "2a", 0, 0, 0], ["O", "24g", 0.1575, 0.1575, 0.4708]], "relaxed_in": "r²SCAN", "starting_structure": "a guess, made by putting other elements into another crystal's structure, with its cell estimated from like compounds, by learned potentials and a fit to DFT's volumes"}, "ground_state": {"method": "r²SCAN", "program": "our DFT code", "energy_above_hull_meV_per_atom": 0, "magnetic_order": "none"}, "notes_on_the_results": {"notes": ["The rest of the states lies in shells that aren't named, such as most elements' outer s, or in no orbital, as between the atoms. At the conduction-band bottom it is so large that the named shells are a poor description. Most metals' empty p shells aren't projected on, so their neighbours' counts and shares take in part of that weight."]}, "run_times": {"this_property": ["Our DFT code, r²SCAN single point with density of states, 2 runs (23 atoms, 4×4×4 k-mesh, 9×9×9 k-mesh for the density of states): 18 to 69 s each on 16 vCPUs.", "Of these, the runs added for the analysis of the shells (methods run: r²SCAN) used 4.8 vCPU-minutes.", "Of these, the runs added for the analysis of the band edges (methods run: r²SCAN) used 18 vCPU-minutes.", "A calculation may also rest on runs that weren't added for it."]}}